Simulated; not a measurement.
{"formula": "SrPd2F11", "space_group": "I4/mcm", "property": "a calculation that gave no result", "of": {"calculation": "the electrons' response", "settings": {"functional": "hse06"}}, "method": {"name": "the electrons' response in HSE06, for the crystal as relaxed in r²SCAN", "program": "dft"}, "notes": ["The remaining notes are on the crystal's structure and ground state.", "Without a U, r²SCAN can turn an insulating oxide or halide with moments into a metal.", "r²SCAN can give a metal moments that are too large, or that the real one lacks, and can choose the wrong order."], "caution": "The crystal's structure or ground state is in some doubt; see the notes after the results.", "structure": {"cell": {"a": 8.934, "c": 10.621}, "sites": [["Sr", "4a", 0, 0, 0.25], ["Pd", "8h", 0.158, 0.658, 0], ["F", "4d", 0, 0.5, 0], ["F", "8h", 0.3025, 0.8025, 0], ["F", "32m", 0.0544, 0.2336, 0.3738]], "relaxed_in": "r²SCAN", "starting_structure": "a calculated one from the Alexandria database"}, "ground_state": {"method": "r²SCAN", "program": "dft", "energy_above_hull_meV_per_atom": 32, "magnetic_order": "ferromagnetic", "kind_of_order_is_decided_in_this_method": false}, "notes_on_the_results": {"notes": ["The electrons, or their response, did not reach self-consistency.", "The remaining notes are on the crystal's structure and ground state.", "The magnetic order is undecided, since the lowest states are too close to rank with confidence.", "The ground state's Fermi level lies about 0.1 eV below a gap of about 1.6 eV, with 2 holes between them for every 28 atoms."]}, "run_times": {"this_calculation": ["HSE06 single point (28 atoms, 3×3×3 k-mesh, spin-polarised): 46 s on 16 vCPUs (AMD EPYC).", "HSE06 DFPT permittivity and Born charges with their ground state, stopped by an error, 2 runs (28 atoms, 3×3×3 k-mesh, spin-polarised): 15 to 25 min each on 32 vCPUs.", "Together these used 22 vCPU-hours."]}}